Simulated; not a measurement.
{"formula": "Pd3Pt4Au2", "space_group": "P3m1", "property": "electric field gradients and quadrupole couplings", "method": {"name": "r²SCAN", "program": "our DFT code", "known_error": "These runs use our DFT code's usual PAW data, as the ground state did."}, "notes": ["The gradients are for atoms at rest. Vzz is the tensor's principal value of largest size. A coupling is the size of eQVzz/h, for the isotope's tabulated quadrupole moment Q (Stone, IAEA, INDC(NDS)-0833, 2021). A site's number counts its element's sites in the structure's order.", "Spin–orbit coupling is left out, which can move the gradients at and beside Pt and Au. In our tests it moved some heavy elements' by next to nothing, and Bi's in Bi₂Se₃ by over half.", "The gradients are those of the magnetic state, whose order, uneven filling of the orbitals or slight distortion can give a site a gradient or an asymmetry that the structure's symmetry forbids. Where it makes a site's atoms differ, the largest is given. An NQR line leaves out the hyperfine field of that order, which would split it."], "caution": "The crystal's structure or ground state is in some doubt; see the notes after the results.", "values": {"sites": {"Pd1": {"Vzz_1e21_V_per_m2": -4.22, "asymmetry": 0.0, "isotope": "105Pd", "quadrupole_coupling_size_MHz": 67.3, "highest_NQR_line_MHz": 20.2}, "Pd2": {"Vzz_1e21_V_per_m2": -1.1, "asymmetry": 0.0, "isotope": "105Pd", "quadrupole_coupling_size_MHz": 17.5, "highest_NQR_line_MHz": 5.25}, "Pd3": {"Vzz_1e21_V_per_m2": -1.57, "asymmetry": 0.0, "isotope": "105Pd", "quadrupole_coupling_size_MHz": 25.0, "highest_NQR_line_MHz": 7.5}, "Pt1": {"Vzz_1e21_V_per_m2": -5.01, "asymmetry": 0.0}, "Pt2": {"Vzz_1e21_V_per_m2": -8.68, "asymmetry": 0.0}, "Pt3": {"Vzz_1e21_V_per_m2": -9.27, "asymmetry": 0.0}, "Pt4": {"Vzz_1e21_V_per_m2": -5.01, "asymmetry": 0.0}, "Au1": {"Vzz_1e21_V_per_m2": 3.5, "asymmetry": 0.0, "Vzz_axis": "along c (towards a neighbouring Pt)", "isotope": "197Au", "quadrupole_coupling_size_MHz": 46.3, "highest_NQR_line_MHz": 23.2}, "Au2": {"Vzz_1e21_V_per_m2": 2.95, "asymmetry": 0.0, "Vzz_axis": "along c", "isotope": "197Au", "quadrupole_coupling_size_MHz": 39.1, "highest_NQR_line_MHz": 19.5}}}, "structure": {"cell": {"a": 2.757, "c": 21.663}, "sites": [["Pd", "1a", 0, 0, 0], ["Pd", "1a", 0, 0, 0.3442], ["Pd", "1b", "1/3", "2/3", 0.6676], ["Pt", "1a", 0, 0, 0.5605], ["Pt", "1a", 0, 0, 0.7754], ["Pt", "1b", "1/3", "2/3", 0.2369], ["Pt", "1b", "1/3", "2/3", 0.4514], ["Au", "1b", "1/3", "2/3", 0.1106], ["Au", "1b", "1/3", "2/3", 0.8895]], "relaxed_in": "r²SCAN", "starting_structure": "a calculated one from the Alexandria database"}, "ground_state": {"method": "r²SCAN", "program": "our DFT code", "energy_above_hull_meV_per_atom": 98, "magnetic_order": "ferromagnetic", "kind_of_order_is_decided_in_this_method": false}, "notes_on_the_results": {"notes": ["By Löwdin's projections in our DFT code, Au1's d orbitals hold 9.73 electrons, and dxy + dx²−y² − (dxz + dyz)/2 − dz² is 0.00, with z along the axis of Vzz; Au2's d orbitals hold 9.74 electrons, and dxy + dx²−y² − (dxz + dyz)/2 − dz² is −0.01, with z along the axis of Vzz. These counts move charge from anions to cations, so they compare only between sites with like neighbours, and to about 0.03 electron. A positive imbalance makes Vzz more positive, but uneven p orbitals, which aren't counted, often outweigh it.", "The gradient at Pd1, Pd2, Pd3, Pt1, Pt2, Pt3 and Pt4 is what is left of large parts that cancel. In our repeats of gradients over 0.3 × 10²¹ V/m² that passed our other checks, our DFT code's and VASP's sizes differed by over a quarter at 3 of 36 sites of Pd.", "The gradient at Au1 and Au2 is less sure than the known error says. Those of linear gold(I) were 11 to 38% too small, and those of square-planar gold(III) up to 1.9 mm/s off, most of all where the measured one is near zero.", "At Pd1, Pd2, Pd3, Pt1, Pt2, Pt3 and Pt4, a coarser mesh of k-points may change the gradient by up to a quarter, or by 0.04 × 10²¹ V/m² where it is small.", "We haven't compared a gradient at Pt1, Pt2, Pt3 and Pt4 with measurement, so the known error doesn't cover it.", "The remaining notes are on the crystal's structure and ground state.", "The magnetic order is undecided, since the lowest states are too close to rank with confidence. DFT often gives a metal weak moments that the real one lacks, so this one's may not be real.", "Spin–orbit coupling takes the ground state's largest spin moment from 0.38 to 0.26 μB."]}, "run_times": {"this_property": ["Our DFT code, r²SCAN single point with electric field gradients (9 atoms, 3,468 k-points, spin-polarised): 3.7 min on 16 vCPUs (Intel Xeon).", "Our DFT code, r²SCAN single point with electric field gradients on a coarser k-mesh as a check (9 atoms, 1,521 k-points, spin-polarised): 1.9 min on 16 vCPUs (Intel Xeon).", "Our DFT code, r²SCAN single point (9 atoms, 882 k-points, spin-polarised): 41 s on 16 vCPUs (AMD EPYC).", "Together these used 1.7 vCPU-hours."]}}